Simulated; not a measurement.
{"material": "amorphous SiO₂/largely crystalline HfO₂ with an oxide layer of 50% Ba and 50% Nb", "family": "dipole layers between amorphous silica and largely crystalline hafnia", "design": {"dopant": "Ba", "codopant": "Nb", "share": 50}, "added_cations_1e14_per_cm2": {"Ba": 3.63, "Nb": 3.63}, "method": "Learned potentials made this structure. NEP89 quenched the two films, and PET-MAD relaxed them, and then, with every mass set to 25 u, melted the middle of the stack at 5000 K, held it at 3200 K for 4.5 ps, cooled it to 1400 K in 9 ps and then to 100 K, and relaxed it. r²SCAN at 500 eV (PAW, Γ point, dipole correction) then relaxed it for up to 12 steps, towards 0.12 eV/Å. Atoms tagged 0 stayed where the potentials put them, and those tagged 2 moved as one body. The undoped stacks' and crystalline oxides' values were calculated beforehand in the DFT code, with the same PAW files. A threshold shift is the vacuum step of a blank, which is the same stack with a layer of HfO₂, less this stack's.", "check_against_measurements": "This method missed its check: for six elements, differences between mean shifts were 0.32 V off, where 0.25 was allowed and predicting no change gives 0.44. That supports a large change's direction, and not its size. The other quantities are unchecked. No measured shift was compared for Ba. No measured shift was compared for Nb.", "limits": "There is no silicon channel, gate metal or fixed charge, and the layer was put at the interface by hand. The potentials have no explicit long-range electrostatics. PET-MAD's energies favour large dipoles more than r²SCAN's do, so it probably exaggerates differences between layers. The slab's free faces can set its gap. The melt's height is fixed by an assumed volume for each oxide, which the added thickness mostly repeats.", "note": "This is one small glass. Its step scatters from glass to glass by 0.6 to 1.2 V, depending on the layer, so only the mean of many is a prediction. A state's shares are as the DFT code divides it among the atoms, and another division would give other shares.", "zero_of_the_shifts": "The blank only adds HfO₂ to HfO₂, which should shift nothing, yet its vacuum step lies 0.26 ± 0.05 V from that of the stack with no layer, for an unknown cause. So the zero of these shifts is unsure by about that much, and those from the blank were mostly more negative than the measured ones.", "threshold_shift_of_all_cells_V": {"mean": -0.804, "standard_error": 0.074, "cells": 128, "mean_from_the_stack_with_no_layer": -0.539}, "r2SCAN": {"vacuum_step_hafnia_less_silica_eV": -2.773, "slab_gap_eV": 1.619, "highest_filled_state_shares": {"O": 0.92, "Si": 0.04, "Hf": 0.0, "Nb": 0.0, "Ba": 0.04}, "lowest_empty_state_shares": {"O": 0.32, "Si": 0.0, "Hf": 0.1, "Nb": 0.58, "Ba": 0.0}, "threshold_shift_V": 0.388, "largest_force_left_eV_per_angstrom": 0.069, "dopants": {"Ba": {"effective_coordination_number": 3.94, "oxygen_bond_angstrom": 2.605, "share_of_its_oxygens_on_Si": 0.8, "share_of_its_oxygens_on_Hf": 0.2}, "Nb": {"effective_coordination_number": 5.42, "oxygen_bond_angstrom": 1.957, "share_of_its_oxygens_on_Si": 0.15, "share_of_its_oxygens_on_Hf": 0.75}}, "Si_O_Si_bridges": 42, "oxygens_on_one_Si": 12, "O_O_bonds": 0}, "structure_from_the_learned_potentials": {"cell_angstrom": [10.5, 10.5, 30.0], "elements": "O Si Si Si O O O Si O O O Si Si O Si O Si Si Si O Si O O Si O O O Si Si O O O O O Si O O Si O O Si O O O O Si O O Si O O O O Si O Si O O O Si Si O O Si O O O O O O O O Hf O O Hf O O O O Hf O O Hf Hf O Hf O O O Hf O Hf O O O O O Hf O Hf O O O Hf O O Hf O O Hf Hf O O Hf O O O O Hf Hf O O O O Hf O Hf O O Hf O O O Hf O O O Hf O Hf O O Hf O O Nb Ba O O O Ba Ba Nb O O O O O O Ba O Nb O O Nb", "tags": "1110001111100100011011100101100111000101100000110010101100000111001000012121221112122112221111122121211122121111212222112211112222121122222211211111111111111111111111", "positions_angstrom": [[0.656, 5.679, 12.253], [8.865, 8.234, 13.766], [6.695, 6.992, 9.194], [1.159, 3.825, 6.063], [6.919, 7.622, 6.079], [6.469, 1.469, 6.3], [10.461, 4.275, 10.059], [7.55, 4.35, 10.711], [8.751, 7.187, 15.021], [9.79, 0.996, 10.069], [5.691, 9.638, 12.126], [8.874, 3.632, 6.388], [10.361, 4.846, 8.564], [6.172, 1.314, 13.57], [3.841, 4.795, 5.867], [1.033, 4.197, 7.65], [7.846, 0.888, 6.978], [8.227, 1.38, 9.942], [6.134, 0.753, 12.09], [4.77, 3.497, 5.468], [3.947, 7.218, 13.993], [1.327, 10.242, 10.84], [5.136, 8.989, 17.386], [8.081, 8.376, 6.962], [1.217, 0.791, 8.3], [8.657, 4.764, 11.82], [1.856, 8.238, 7.48], [3.775, 8.859, 16.378], [0.49, 0.012, 9.512], [8.982, 2.022, 6.682], [10.392, 9.069, 8.932], [7.689, 7.839, 12.664], [6.037, 7.655, 10.527], [10.378, 7.993, 13.152], [2.26, 1.358, 7.197], [3.602, 4.779, 7.466], [3.718, 9.927, 8.69], [10.277, 4.393, 11.697], [2.317, 4.683, 5.274], [7.954, 2.978, 9.927], [4.716, 3.203, 11.351], [7.567, 8.204, 8.522], [1.594, 2.268, 6.048], [10.159, 4.002, 5.437], [4.715, 6.122, 5.545], [6.066, 3.047, 6.351], [3.933, 5.861, 14.851], [7.578, 0.74, 11.294], [0.318, 7.854, 7.956], [0.245, 6.421, 8.73], [3.152, 10.345, 16.142], [8.157, 9.908, 6.421], [3.958, 3.438, 12.696], [4.162, 3.597, 8.408], [0.11, 3.083, 12.478], [6.222, 8.095, 12.078], [7.372, 3.883, 5.827], [3.384, 2.216, 8.009], [7.768, 0.681, 8.563], [3.17, 9.232, 7.314], [5.41, 7.195, 6.555], [4.068, 3.834, 9.987], [7.401, 5.622, 9.695], [0.938, 6.769, 13.397], [5.585, 6.609, 8.07], [2.811, 0.039, 6.421], [5.119, 1.606, 11.121], [9.612, 7.793, 6.835], [8.996, 4.578, 7.711], [4.389, 8.449, 6.623], [5.712, 3.369, 7.923], [4.165, 5.248, 20.659], [4.225, 0.093, 24.297], [9.626, 8.717, 20.536], [5.697, 0.094, 22.912], [2.877, 0.143, 20.287], [2.932, 8.85, 24.669], [8.217, 7.092, 22.718], [9.586, 6.72, 18.774], [7.072, 8.812, 21.007], [3.208, 1.689, 16.912], [8.221, 3.593, 22.719], [1.536, 6.967, 19.269], [4.225, 3.594, 24.3], [6.809, 5.346, 23.203], [2.304, 1.427, 18.624], [5.628, 5.574, 19.344], [5.692, 7.094, 22.91], [0.126, 1.843, 24.72], [0.126, 8.845, 24.722], [0.442, 8.728, 18.833], [1.683, 5.366, 21.112], [0.383, 2.076, 19.106], [7.804, 2.06, 17.933], [1.613, 3.838, 19.178], [2.972, 0.094, 22.711], [5.373, 8.842, 24.725], [2.059, 8.882, 21.148], [9.477, 3.593, 24.3], [0.885, 5.48, 17.327], [1.559, 5.348, 23.198], [1.765, 1.812, 21.03], [2.886, 7.586, 16.75], [4.839, 10.353, 19.854], [1.562, 1.845, 23.196], [0.441, 7.097, 22.907], [0.056, 2.261, 17.073], [6.812, 1.844, 23.205], [7.086, 1.769, 20.977], [7.256, 10.336, 18.967], [2.864, 5.495, 16.56], [8.361, 7.097, 20.546], [5.697, 3.594, 22.913], [9.584, 3.82, 18.963], [1.561, 8.846, 23.195], [0.446, 0.095, 22.906], [0.124, 5.345, 24.722], [5.37, 5.345, 24.726], [10.338, 8.31, 16.968], [2.986, 3.569, 20.654], [9.475, 7.094, 24.299], [8.223, 0.088, 22.719], [7.036, 5.462, 21.054], [8.72, 9.755, 14.168], [9.571, 5.359, 20.892], [6.034, 1.737, 19.135], [2.97, 3.596, 22.715], [9.48, 0.091, 24.299], [8.183, 5.346, 24.673], [8.186, 1.846, 24.674], [8.618, 0.073, 20.564], [2.93, 5.35, 24.669], [4.66, 7.627, 19.883], [0.792, 6.231, 14.944], [6.81, 8.844, 23.203], [2.965, 7.103, 22.713], [0.444, 3.596, 22.907], [2.933, 1.847, 24.668], [4.222, 7.096, 24.298], [5.374, 1.844, 24.725], [2.935, 7.064, 20.676], [10.182, 0.143, 19.093], [8.183, 8.843, 24.676], [8.238, 3.619, 20.581], [6.173, 4.043, 11.515], [2.471, 7.393, 13.261], [9.953, 6.542, 16.416], [6.99, 0.206, 15.698], [6.96, 7.18, 18.953], [8.182, 2.594, 15.289], [8.732, 5.056, 16.652], [0.037, 0.768, 12.866], [3.316, 8.822, 10.707], [8.887, 3.118, 16.851], [4.355, 2.336, 20.109], [3.027, 3.49, 16.159], [4.404, 8.507, 14.88], [6.578, 3.777, 19.275], [5.102, 1.666, 17.336], [2.248, 9.479, 18.799], [5.738, 3.861, 14.309], [4.369, 5.37, 17.844], [5.929, 8.902, 19.147], [5.079, 7.178, 12.815], [9.529, 1.956, 20.692], [0.385, 5.369, 19.459]]}, "structure_after_r2SCAN": {"cell_angstrom": [10.5, 10.5, 30.0], "elements": "O Si Si Si O O O Si O O O Si Si O Si O Si Si Si O Si O O Si O O O Si Si O O O O O Si O O Si O O Si O O O O Si O O Si O O O O Si O Si O O O Si Si O O Si O O O O O O O O Hf O O Hf O O O O Hf O O Hf Hf O Hf O O O Hf O Hf O O O O O Hf O Hf O O O Hf O O Hf O O Hf Hf O O Hf O O O O Hf Hf O O O O Hf O Hf O O Hf O O O Hf O O O Hf O Hf O O Hf O O Nb Ba O O O Ba Ba Nb O O O O O O Ba O Nb O O Nb", "tags": "1110001111100100011011100101100111000101100000110010101100000111001000012121221112122112221111122121211122121111212222112211112222121122222211211111111111111111111111", "positions_angstrom": [[0.604, 5.724, 12.236], [8.719, 8.338, 13.684], [6.69, 7.003, 9.184], [1.159, 3.825, 6.063], [6.919, 7.622, 6.079], [6.469, 1.469, 6.3], [10.456, 4.284, 10.063], [7.554, 4.365, 10.691], [8.58, 7.299, 14.943], [9.779, 0.969, 10.097], [5.55, 9.719, 12.02], [8.874, 3.632, 6.388], [10.361, 4.846, 8.564], [6.052, 1.391, 13.489], [3.841, 4.795, 5.867], [1.033, 4.197, 7.65], [7.846, 0.888, 6.978], [8.219, 1.386, 9.938], [6.032, 0.816, 12.007], [4.77, 3.497, 5.468], [3.794, 7.333, 13.918], [1.351, 10.201, 10.824], [4.872, 9.162, 17.284], [8.081, 8.376, 6.962], [1.217, 0.791, 8.3], [8.644, 4.757, 11.826], [1.856, 8.238, 7.48], [3.528, 8.997, 16.256], [0.498, 0.008, 9.511], [8.982, 2.022, 6.682], [10.392, 9.069, 8.932], [7.534, 7.926, 12.618], [5.952, 7.667, 10.475], [10.218, 8.046, 13.069], [2.26, 1.358, 7.197], [3.602, 4.779, 7.466], [3.718, 9.927, 8.69], [10.263, 4.402, 11.695], [2.317, 4.683, 5.274], [7.972, 2.99, 9.922], [4.687, 3.288, 11.313], [7.567, 8.204, 8.522], [1.594, 2.268, 6.048], [10.159, 4.002, 5.437], [4.715, 6.122, 5.545], [6.066, 3.047, 6.351], [3.785, 5.977, 14.779], [7.506, 0.774, 11.268], [0.318, 7.854, 7.956], [0.245, 6.421, 8.73], [2.862, 10.461, 16.0], [8.157, 9.908, 6.421], [3.94, 3.57, 12.657], [4.162, 3.597, 8.408], [0.118, 3.109, 12.491], [6.081, 8.187, 11.999], [7.372, 3.883, 5.827], [3.384, 2.216, 8.009], [7.768, 0.681, 8.563], [3.17, 9.232, 7.314], [5.41, 7.195, 6.555], [4.037, 3.931, 9.965], [7.426, 5.658, 9.703], [0.799, 6.854, 13.353], [5.585, 6.609, 8.07], [2.811, 0.039, 6.421], [5.057, 1.704, 11.045], [9.612, 7.793, 6.835], [8.996, 4.578, 7.711], [4.389, 8.449, 6.623], [5.712, 3.369, 7.923], [3.883, 5.408, 20.529], [3.952, 0.262, 24.175], [9.341, 8.87, 20.416], [5.425, 0.264, 22.79], [2.636, 0.33, 20.181], [2.66, 9.02, 24.547], [7.945, 7.262, 22.596], [9.3, 6.857, 18.645], [6.79, 8.974, 20.882], [2.884, 1.81, 16.773], [7.948, 3.763, 22.597], [1.256, 7.137, 19.166], [3.953, 3.763, 24.178], [6.537, 5.516, 23.082], [2.064, 1.598, 18.536], [5.341, 5.742, 19.21], [5.42, 7.264, 22.788], [-0.146, 2.013, 24.598], [-0.147, 9.014, 24.6], [0.195, 8.909, 18.729], [1.407, 5.538, 20.996], [0.13, 2.222, 19.022], [7.505, 2.254, 17.764], [1.357, 3.992, 19.084], [2.699, 0.264, 22.589], [5.1, 9.012, 24.603], [1.782, 9.051, 21.028], [9.204, 3.763, 24.178], [0.63, 5.596, 17.267], [1.286, 5.518, 23.076], [1.483, 1.981, 20.924], [2.647, 7.721, 16.634], [4.577, 10.491, 19.76], [1.29, 2.015, 23.075], [0.169, 7.266, 22.785], [-0.153, 2.38, 17.001], [6.54, 2.013, 23.083], [6.814, 1.926, 20.851], [6.985, 10.516, 18.839], [2.6, 5.616, 16.406], [8.086, 7.252, 20.41], [5.424, 3.764, 22.791], [9.327, 3.958, 18.868], [1.289, 9.016, 23.074], [0.174, 0.265, 22.784], [-0.149, 5.515, 24.601], [5.098, 5.514, 24.604], [10.136, 8.45, 16.873], [2.738, 3.723, 20.536], [9.202, 7.264, 24.178], [7.951, 0.257, 22.597], [6.757, 5.636, 20.933], [8.599, 9.86, 14.088], [9.297, 5.523, 20.781], [5.757, 1.904, 18.993], [2.697, 3.766, 22.594], [9.207, 0.261, 24.177], [7.911, 5.516, 24.551], [7.914, 2.016, 24.552], [8.34, 0.239, 20.44], [2.657, 5.519, 24.547], [4.384, 7.775, 19.744], [0.643, 6.338, 14.912], [6.538, 9.014, 23.081], [2.693, 7.273, 22.592], [0.172, 3.766, 22.785], [2.661, 2.016, 24.546], [3.95, 7.265, 24.176], [5.101, 2.013, 24.604], [2.664, 7.242, 20.553], [9.899, 0.304, 18.992], [7.911, 9.013, 24.554], [7.962, 3.778, 20.456], [6.162, 4.093, 11.479], [2.312, 7.519, 13.214], [9.729, 6.672, 16.358], [6.83, 0.333, 15.587], [6.689, 7.343, 18.819], [8.069, 2.709, 15.144], [8.489, 5.183, 16.548], [0.041, 0.752, 12.794], [3.138, 8.502, 10.486], [8.688, 3.257, 16.721], [4.089, 2.448, 20.05], [2.669, 3.618, 16.064], [4.228, 8.635, 14.799], [6.292, 3.937, 19.176], [4.764, 1.806, 17.246], [1.994, 9.663, 18.696], [5.719, 4.032, 14.206], [4.086, 5.484, 17.734], [5.664, 9.065, 19.033], [4.921, 7.286, 12.742], [9.249, 2.114, 20.596], [0.131, 5.519, 19.355]]}, "run_times": ["melt and quench of 2 cells with the learned potential PET-MAD, 64 runs (166 atoms): 2,887 to 5,037 s each on 4 vCPUs (AMD EPYC, Intel Xeon).", "r²SCAN relaxation, 128 runs (166 atoms): 111 to 1,310 s each on 16 vCPUs (AMD EPYC, Intel Xeon).", "HSE06 single point, 4 runs (166 atoms): 377 to 458 s each on 16 vCPUs (AMD EPYC)."]}